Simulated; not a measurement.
{"material": "perovskite CaZrO₃, as a (110) film at +2% biaxial strain", "wanted": "its permittivity, soft modes and gap, as a capacitor's dielectric", "series": ["perovskite CaMO₃, as a (110) film at +2% biaxial strain: M changes", "perovskite CaZrO₃, as a (hkl) film at +2% biaxial strain: the film's plane changes", "perovskite AZrO₃, as a (110) film at +2% biaxial strain: A changes", "perovskite CaZrO₃, as a (110) film under biaxial strain: the strain changes"], "method": "Plane-wave PAW DFT in VASP 6.6.1 (a patched build, r10 and r13), at 0 K and without spin, in a neutral periodic cell, Ca₄Zr₄O₁₂. It has a cutoff of 600 eV, mostly the GW potentials, a correction for Pulay stress, and 16 k-points, moved a quarter of a step off Γ. The learned potential PET-MAD searched for distortions from 34 shaken starts, in 2 orientations, and PBEsol relaxed its lowest minimum. Each functional relaxed the atoms and the lattice itself, and went on downhill wherever a vibration at Γ was unstable, alone or with a strain, whose stiffness was taken from the learned potential. So only distortions with this cell's period were tried. The film is a bulk cell with no surfaces, which can stretch and shear out of its plane. Its strain is counted from the stress-free cell's lattice in the same functional, made cubic at its own volume, and is positive in tension. Force constants are by central differences: along all 57 directions in PBEsol, and along the soft and polar ones (11 in r²SCAN+rVV10 and 11 in the LDA) in the others, with PBEsol's between the rest. Optical permittivities and Born charges are by perturbation theory, which VASP doesn't have for meta-GGAs. So each permittivity that is labelled r²SCAN+rVV10 has that functional's structure and forces, but PBEsol's optical part and Born charges on that structure. For fields of 1 MV/cm, the atoms are relaxed at fixed strain under the field's forces on their zero-field Born charges, with the symmetry that the field leaves. Gaps are on a finer mesh through Γ. A hybrid's is for the r²SCAN+rVV10 structure, as PBEsol's gap there plus the hybrid's change from it on a coarse mesh. The dielectric-dependent hybrid is PBE0 with its share of exact exchange set to 1 over PBEsol's mean optical permittivity there. In the LDA the force constants and the relaxations in a field have a real-space grid twice as fine as the structure's, since the force on Zr is sensitive to it.", "definitions": "Permittivities are relative and at fixed strain, for one domain with classical ions at 0 K, and have no part from moving walls, hopping defects or carriers. a, b and c are the conventional axes of the ideal perovskite structure, as this cell deforms them. Where it shears them, values along a, b and c are along the three perpendicular directions that lie nearest to them. A mean is a third of the trace. A numerical range is for every force constant being 0.1 eV/Å² stiffer or softer, and a permittivity is given as over a value where a direction that carries a dipole is too flat to resolve. The permittivity between two fields is the change in electric displacement over the change in field, each applied to the relaxed cell. An axis's soft mode is the lowest transverse vibration that gives at least a tenth of the ions' permittivity along it, or else the one that gives most. Where several give about a tenth, a slight change in the forces can change which that is. Even with no strain, a film's plane can split equal vibrations, and so their share. A negative frequency is an imaginary one. A polar distortion is one that allows a polarisation which the ions on their ideal sites wouldn't, and may be only a dopant's off-centring. Shifts are from the nearest ideal sites, less the anions' mean shift. Their polarisation has no part from the electrons, and includes that of the atoms that move around a dopant or vacancy, which isn't ferroelectricity. Space groups hold within 0.012 Å, and coordinations are Hoppe's effective ones. A cell's framework is the bonds of the cations on Zr's sites, up to 1.3 times each one's mean length. The cell counts as its phase while it keeps most of the ideal framework's bonds, gains few others, and keeps roughly its shape, so it may be tilted, distorted, or rebuilt around a dopant.", "known_errors": ["Against measurements, where the first method is judged by marks that were set beforehand. In these checks alone, a cell with any polar distortion counts as having a 1/ε of 0, since none of the measured crystals is ferroelectric.", "1/ε of zirconates, hafnates, scandates and like perovskites at room temperature, in r²SCAN+rVV10, PBEsol and the LDA: 22 values are off by a mean 10%, 13% and 11%, or with signs −2.5%, −8% and −2.3% (mark 20%). That passes.", "1/ε between undoped oxides or their axes, in r²SCAN+rVV10, PBEsol and the LDA: 20 changes are off by 23%, 24% and 26% of their mean size (mark 50%); the sign is right in 20, 20 and 20 of 20 (mark 80%). That passes. Scored again afterwards, with each polar cell's own permittivity: 20 changes are off by 24%, 26% and 26% of their mean size; the sign is right in 20, 19 and 20 of 20.", "Anatase's soft mode under strain, with no measurement on strained rutile, in r²SCAN+rVV10, PBEsol and the LDA: 3 changes are off by 113%, 121% and 62% of their mean size (mark 50%); the sign is right in 3, 3 and 3 of 3 (mark 100%). That misses.", "The permittivity in a field has no check against measurements for such oxides.", "Undoped oxides' soft modes at room temperature, in r²SCAN+rVV10, PBEsol and the LDA: 11 values are off by a mean 17%, 27% and 15%, or with signs −14%, −27% and −9% (mark 15%). That misses.", "Lattice constants from rutile to RuO₂, IrO₂ and SnO₂, in r²SCAN+rVV10, PBEsol and the LDA: 6 changes are off by 10%, 17% and 16% of their mean size (mark 20%); the sign is right in 6, 6 and 6 of 6 (mark 100%). That passes.", "Undoped oxides' lattice constants at room temperature, in r²SCAN+rVV10, PBEsol and the LDA: 12 values are off by a mean 0.2%, 0.3% and 1.2%, or with signs −0.2%, −0.3% and −1.2% (mark 0.5%). That passes.", "Undoped oxides' optical permittivity, which for the first method is PBEsol's on its structure, in r²SCAN+rVV10, PBEsol and the LDA: 7 values are off by a mean 15%, 16% and 15%, or with signs 15%, 16% and 15% (mark 10%). That misses.", "Undoped oxides' gaps, mostly optical ones, in HSE06, the dielectric-dependent hybrid, r²SCAN+rVV10, PBEsol and the LDA: 18 values are off by a mean 8%, 6%, 29%, 42% and 40%, or with signs −2.6%, 3.0%, −29%, −42% and −40% (mark 10%); 11 changes are off by 38%, 20%, 38%, 48% and 43% of their mean size (mark 50%); the sign is right in 10, 11, 10, 9 and 10 of 11 (mark 80%). That passes.", "A ferroelectric cell's permittivity is that of one frozen domain. So a dopant or strain that makes it more polar can lower it here, and yet raise it at room temperature, by bringing the Curie point nearer. No such permittivity has a check against measurements.", "A finer k-mesh moved a soft mode's force constant by up to 0.1 eV/Å² in rutile, anatase and SrTiO₃, which is about 3% of a permittivity of 100, and 30% of one of 1,000. Equivalent axes can differ by as much. Four cases were repeated whole on finer meshes, which moved their gaps by under 1%.", "In the first 63 repeats in Quantum ESPRESSO, with other potentials, PBEsol's 1/ε differed by a median 3%. Soft crystals differed more: KTaO₃'s permittivity was about 330 here and 2,500 there, and BaO's 109 and 75.", "The learned potential slightly favours polar forms. Of the first 135 cells that were searched again from another seed, two ended lower, by 1 and 4 meV per formula unit. "], "static_permittivity_normal_to_the_film": {"r²SCAN+rVV10": 29.9, "PBEsol": 32.4, "LDA": 29.0}, "static_permittivity_along_a_b_c": {"r²SCAN+rVV10": [29.4, 29.4, 79.5], "PBEsol": [31.7, 31.7, 98.0], "LDA": [28.3, 28.3, 80.2]}, "mean_static_permittivity": {"r²SCAN+rVV10": 46.1, "PBEsol": 53.8, "LDA": 45.6}, "principal_static_permittivities": {"r²SCAN+rVV10": [29.0, 29.9, 79.5], "PBEsol": [31.0, 32.4, 98.0], "LDA": [27.5, 29.0, 80.2]}, "optical_permittivity_along_a_b_c": {"PBEsol on the r²SCAN+rVV10 structure": [4.7, 4.7, 4.65], "PBEsol": [4.7, 4.7, 4.65], "LDA": [4.71, 4.71, 4.65]}, "normal to the film": {"static_permittivity's_numerical_range": {"r²SCAN+rVV10": [29.2, 30.5], "PBEsol": [31.6, 33.3], "LDA": [28.4, 29.7]}, "permittivity_between_fields_of_±1_MV_per_cm": {"r²SCAN+rVV10": 29.9, "PBEsol": 32.5, "LDA": 29.3}, "polarisation_gained_in_each_field_uC_per_cm2": {"r²SCAN+rVV10": [2.56, 2.56], "PBEsol": [2.79, 2.79], "LDA": [2.5, 2.5]}, "energy_stored_in_each_field_J_per_cm3": {"r²SCAN+rVV10": [1.28, 1.28], "PBEsol": [1.39, 1.39], "LDA": [1.26, 1.26]}}, "soft_mode_along_a_b_c_per_cm": {"r²SCAN+rVV10": [175, 175, 84], "PBEsol": [166, 166, 75], "LDA": [170, 170, 79]}, "its_share_of_the_ions'_permittivity": {"r²SCAN+rVV10": [0.16, 0.16, 0.71], "PBEsol": [0.15, 0.15, 0.75], "LDA": [0.17, 0.17, 0.73]}, "the_cell's_lowest_and_highest_optical_vibration_per_cm": {"PBEsol": [75, 751]}, "gap_eV": {"r²SCAN+rVV10": 4.62, "PBEsol": 4.07, "LDA": 4.1, "HSE06": 5.72, "dielectric-dependent hybrid": 6.12}, "dielectric-dependent_hybrid's_share_of_exact_exchange": 0.213, "space_group": {"r²SCAN+rVV10": "Pnma", "PBEsol": "Pnma", "LDA": "Pnma"}, "a_b_c_A": {"r²SCAN+rVV10": [3.991, 3.991, 4.079], "PBEsol": [3.982, 3.982, 4.071], "LDA": [3.945, 3.945, 4.033]}, "angles_deg": {"r²SCAN+rVV10": [90.0, 90.0, 92.6], "PBEsol": [90.0, 90.0, 92.6], "LDA": [90.0, 90.0, 92.6]}, "volume_per_formula_unit_A3": {"r²SCAN+rVV10": 64.91, "PBEsol": 64.5, "LDA": 62.69}, "mean_polar_shift_of_Zr_along_a_b_c_A": {"r²SCAN+rVV10": [0.0, 0.0, 0.0], "PBEsol": [0.0, 0.0, 0.0], "LDA": [0.0, 0.0, 0.0]}, "mean_angle_at_the_anions_that_join_octahedra_deg": {"r²SCAN+rVV10": 145.3, "PBEsol": 145.2, "LDA": 144.3}, "as_a_film": {"normal_along_a_b_c": [0.71, 0.71, 0.0], "mean_stress_in_the_plane_GPa": {"r²SCAN+rVV10": 3.4, "PBEsol": 3.3, "LDA": 3.3}, "energy_over_the_stress-free_cell_meV_per_formula_unit": {"r²SCAN+rVV10": 23.6, "PBEsol": 22.7, "LDA": 23.3}}, "what_explains_them_in_r²SCAN+rVV10": {"by_element": {"Ca": {"mean_bond_A": 2.449, "shortest_bond_A": 2.327, "coordination": 6.2, "largest_shift_A": 0.32, "mean_PBEsol_born_charge_along_a_b_c_e": [2.44, 2.44, 2.35]}, "Zr": {"mean_bond_A": 2.105, "shortest_bond_A": 2.089, "coordination": 6.0, "largest_shift_A": 0.0, "mean_PBEsol_born_charge_along_a_b_c_e": [5.88, 5.88, 5.71]}, "O": {"largest_shift_A": 0.63, "mean_PBEsol_born_charge_along_a_b_c_e": [-2.77, -2.77, -2.69]}}, "framework's_bonds": {"ideal": 24, "lost": 0, "new": 0}, "valence_edge": {"over_the_mean_potential_at_the_oxygen_cores_eV": 121.37, "elements'_shares": {"O": 0.96}}, "conduction_edge": {"over_the_mean_potential_at_the_oxygen_cores_eV": 125.99, "elements'_shares": {"Zr": 0.86, "O": 0.08, "Ca": 0.05}}}, "changes": {"from": "perovskite CaZrO₃, as a (110) film at 0% biaxial strain", "1000 over the static permittivity normal to the film": {"r²SCAN+rVV10": 10.8, "PBEsol": 11.5, "LDA": 13.5, "methods_agree_on_the_sign": "yes"}, "1000 over the mean static permittivity": {"r²SCAN+rVV10": -4.3, "PBEsol": -4.3, "LDA": -3.2, "methods_agree_on_the_sign": "yes"}, "the permittivity between fields of ±1 MV/cm normal to the film": {"r²SCAN+rVV10": -14.2, "PBEsol": -19.0, "LDA": -19.5, "methods_agree_on_the_sign": "yes"}, "the gap, in eV": {"r²SCAN+rVV10": 0.09, "PBEsol": 0.11, "LDA": 0.11, "HSE06": 0.09, "dielectric-dependent hybrid": 0.08, "methods_agree_on_the_sign": "yes"}}, "r²SCAN+rVV10_structure": {"cell_A": [[3.901, 3.901, 0.0], [4.079, -4.079, 0.0], [0.0, 0.0, -8.159]], "fractional_positions": {"Ca": "0.9848 0.9471 0.5000; 0.0152 0.0529 0.0000; 0.5152 0.4471 0.5000; 0.4848 0.5529 0.0000", "Zr": "0.0000 0.5000 0.7500; 0.0000 0.5000 0.2500; 0.5000 0.0000 0.7500; 0.5000 0.0000 0.2500", "O": "0.1048 0.5407 0.5000; 0.8952 0.4593 0.0000; 0.3050 0.3012 0.8073; 0.3952 0.0407 0.5000; 0.3050 0.3012 0.1927; 0.6048 0.9593 0.0000; 0.1950 0.8012 0.8073; 0.1950 0.8012 0.1927; 0.8050 0.1988 0.6927; 0.6950 0.6988 0.6927; 0.8050 0.1988 0.3073; 0.6950 0.6988 0.3073"}}, "run_times": ["a search with the learned potential PET-MAD, 2 runs (20 atoms): 64 to 107 s each on 16 vCPUs (AMD EPYC).", "PBEsol relaxation in VASP, 4 runs (20 atoms): 86 to 152 s each on 16 vCPUs (AMD EPYC, Intel Xeon).", "PBEsol forces on displaced atoms in VASP, 4 runs (20 atoms): 522 to 713 s each on 16 vCPUs (AMD EPYC).", "r²SCAN+rVV10 relaxation in VASP, 2 runs (20 atoms): 686 to 709 s each on 16 vCPUs (AMD EPYC).", "PBEsol permittivity and Born charges by perturbation theory in VASP, 3 runs (20 atoms): 577 to 764 s each on 16 vCPUs (AMD EPYC).", "r²SCAN+rVV10 forces on displaced atoms in VASP, 4 runs (20 atoms): 710 to 957 s each on 16 vCPUs (AMD EPYC).", "r²SCAN+rVV10 relaxation under constant forces in VASP (20 atoms): 803 s on 16 vCPUs (AMD EPYC).", "r²SCAN+rVV10 levels on a fine mesh in VASP (20 atoms): 304 s on 16 vCPUs (AMD EPYC).", "PBEsol relaxation under constant forces in VASP (20 atoms): 205 s on 16 vCPUs (AMD EPYC).", "PBEsol levels on a fine mesh in VASP, 3 runs (20 atoms): 126 to 225 s each on 16 vCPUs (AMD EPYC).", "LDA relaxation in VASP, 2 runs (20 atoms): 107 to 154 s each on 16 vCPUs (AMD EPYC, Intel Xeon).", "LDA forces on displaced atoms in VASP, 3 runs (20 atoms): 442 to 704 s each on 16 vCPUs (AMD EPYC).", "LDA permittivity and Born charges by perturbation theory in VASP (20 atoms): 455 s on 16 vCPUs (AMD EPYC).", "LDA relaxation under constant forces in VASP (20 atoms): 217 s on 16 vCPUs (AMD EPYC).", "LDA levels on a fine mesh in VASP (20 atoms): 130 s on 16 vCPUs (AMD EPYC).", "HSE06 single point in VASP, 2 runs (20 atoms): 418 to 498 s each on 32 vCPUs (AMD EPYC).", "dielectric-dependent hybrid single point in VASP (20 atoms): 380 s on 32 vCPUs (AMD EPYC)."]}